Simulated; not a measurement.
{"formula": "NbMn4Rh", "space_group": "F-43m", "property": "magnetic ground state among collinear orders", "method": {"name": "r²SCAN", "program": "dft", "known_error": "On metals of V to Ni other than oxides and halides in our tests, it told rightly whether a magnet has a net moment or is an antiferromagnet in 82 of 96, made strong magnets' net moments 14% too large on average, and gave moments to 13 of 22 that have no magnetic order. Its competing phases and elements may have used any of our builds. Put on one zero, their energies agreed within 0.13 meV per atom in nine of ten, but about one magnetic run in fifty ended in another state."}, "notes": ["The moments are spins alone, and a site's is that within a sphere whose radius is about 0.4 of its atom's shortest bond.", "Plain r²SCAN's moments in the antiferromagnetic metals that we tested were about right where the measured ones are large, but 1 to 2 μB too high where those are about 2 μB or less. Plain r²SCAN also gives moments, small or large, to many metals that have no magnetic order.", "r²SCAN's large moments on Mn made several metals' volumes over 5% too large in our tests."], "caution": "Some of these results are doubtful; see the notes after them.", "values": {"magnetic_order": "antiferromagnetic", "kind_of_order_is_decided_in_this_method": true, "net_moment_μB_per_formula_unit": 0.0, "site_moments_μB": {"Mn": [3.06, -3.06], "Rh": [0.31, -0.31]}, "list_of_orders": [{"order": "spins opposed in 2/3 of the Mn–Mn pairs at 2.43 Å and 2/3 at 4.21 Å (no moment on Rh)", "energy_meV_per_magnetic_atom": -205}, {"order": "the ground state's order (spins opposed in 1/3 of the Mn–Mn pairs at 2.43 Å and 2/3 at 4.21 Å)", "energy_meV_per_magnetic_atom": -197}, {"order": "spins opposed in half of the Mn–Mn pairs at 2.43 Å and half at 4.21 Å", "energy_meV_per_magnetic_atom": -157}, {"order": "spins opposed in 1/4 of the Mn–Mn pairs at 2.43 Å and half at 4.21 Å (no moment on Rh)", "energy_meV_per_magnetic_atom": -151}, {"order": "parallel spins on Mn and Rh with Nb opposed (0.9 μB on Rh)", "energy_meV_per_magnetic_atom": 0}]}, "structure": {"cell": {"a": 6.956}, "sites": [["Nb", "4a", 0, 0, 0], ["Mn", "16e", 0.6236, 0.6236, 0.6236], ["Rh", "4c", 0.25, 0.25, 0.25]], "relaxed_in": "r²SCAN", "starting_structure": "a calculated one from the Alexandria database"}, "ground_state": {"method": "r²SCAN", "program": "dft", "energy_above_hull_meV_per_atom": 194}, "notes_on_the_results": {"notes": ["By their coarse meshes of k-points, the list's energies can be several meV off.", "Spins are opposed in 2/3 of the Mn–Mn pairs at 2.43 Å and in none at 2.49 Å. The spins form (100) layers 1.8 Å apart, two up and two down.", "This is the lowest state found from 18 collinear starts. The list's distances and energies, per Mn, are from rougher runs with fewer k-points, on the structure relaxed from parallel spins. With the two compared states relaxed and with the full k-points, this state lies 227 meV per Mn below the state whose large Mn and Rh spins are parallel. The order that is lowest in the list ends 12.7 meV per Mn above this one. The list leaves out further states, from −146 up.", "In its magnetic order, a distortion strains the crystal by up to 1.6% and shifts atoms by up to 0.05 Å, which is averaged out in the structure that is given."]}}